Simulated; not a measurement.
{"formula": "ZrF4", "space_group": "C2/c", "property": "electric field gradients and quadrupole couplings", "method": {"name": "r²SCAN", "program": "dft", "known_error": "In our tests on 74 crystals, 83 quadrupole couplings of various elements lay typically 10% from the measured ones, and within 25% four times in five, though small ones can be far off."}, "notes": ["The gradients are for atoms at rest. Vzz is the tensor's principal value of largest size. A coupling is the size of eQVzz/h, for the isotope's tabulated quadrupole moment Q (Stone, IAEA, INDC(NDS)-0833, 2021). A site's number counts its element's sites in the structure's order.", "The remaining notes are on the crystal's structure and ground state.", "A real form can lie above another if it is made at high pressure or temperature. DFT can also misrank two forms, as r²SCAN puts rutile above anatase, and hcp Co above bcc.", "The gap of a halide in r²SCAN is typically 25 to 35% too narrow, by our tests."], "structure": {"cell": {"a": 11.826, "b": 9.976, "c": 7.729, "beta": 126.15}, "sites": [["Zr", "4e", 0, 0.214, 0.25], ["Zr", "8f", 0.2053, 0.4287, 0.8328], ["F", "4c", 0.25, 0.25, 0], ["F", "4e", 0, 0.6068, 0.25], ["F", "8f", 0.1095, 0.2925, 0.5754], ["F", "8f", 0.1172, 0.0541, 0.4556], ["F", "8f", 0.1183, 0.3794, 0.2827], ["F", "8f", 0.1232, 0.1534, 0.1502], ["F", "8f", 0.2121, 0.4707, 0.1063]], "relaxed_in": "r²SCAN", "starting_structure": "a calculated one from the Materials Project"}, "values": {"sites": {"Zr1": {"Vzz_1e21_V_per_m2": 8.46, "asymmetry": 0.4, "Vzz_axis": "at 66° to its shortest bond (to F)", "isotope": "91Zr", "quadrupole_coupling_size_MHz": 36.0, "highest_NQR_line_MHz": 10.5}, "Zr2": {"Vzz_1e21_V_per_m2": 8.13, "asymmetry": 0.28, "Vzz_axis": "at 75° to its shortest bond (to F)", "isotope": "91Zr", "quadrupole_coupling_size_MHz": 34.6, "highest_NQR_line_MHz": 10.2}, "F1": {"Vzz_1e21_V_per_m2": 10.1, "asymmetry": 0.48}, "F2": {"Vzz_1e21_V_per_m2": 10.9, "asymmetry": 0.05}, "F3": {"Vzz_1e21_V_per_m2": 10.8, "asymmetry": 0.17}, "F4": {"Vzz_1e21_V_per_m2": 10.5, "asymmetry": 0.26}, "F5": {"Vzz_1e21_V_per_m2": 10.9, "asymmetry": 0.4}, "F6": {"Vzz_1e21_V_per_m2": 10.9, "asymmetry": 0.28}, "F7": {"Vzz_1e21_V_per_m2": 10.8, "asymmetry": 0.34}}}, "ground_state": {"method": "r²SCAN", "program": "dft", "energy_above_hull_meV_per_atom": 6, "magnetic_order": "none"}, "notes_on_the_results": {"notes": ["The remaining notes are on the crystal's structure and ground state.", "The crystal lies 6 meV per atom above another structure of this formula, a measured one (COD 2019609) in space group P2_1/c."]}, "run_times": {"this_property": ["r²SCAN single point with electric field gradients (30 atoms, 120 k-points): 11 s on 16 vCPUs (AMD EPYC)."]}}